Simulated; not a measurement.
{"formula": "ZnTiNb2O8", "space_group": "P2", "property": "spin–orbit splittings at the band edges", "method": {"name": "r²SCAN with spin–orbit coupling", "program": "dft", "known_error": "In our tests on 11 semiconductors with no atom heavier than tellurium, r²SCAN's split-off energies were typically 5% under the measured ones (in Carrier and Wei, arXiv:cond-mat/0403409), while its gaps are usually too narrow, and its spin splittings have had only one test against measurement (Sakano et al., arXiv:1205.3005)."}, "notes": ["The bands, and so the gap, were made self-consistent with spin–orbit coupling, with no atom moved.", "Coordinates of k are in the reciprocal axes of the conventional cell.", "The remaining notes are on the crystal's structure and ground state.", "The gap in r²SCAN is typically 20 to 30% too narrow, by our tests."], "structure": {"cell": {"a": 4.699, "b": 5.687, "c": 4.958, "beta": 91.54}, "sites": [["Zn", "1a", 0, 0, 0], ["Ti", "1c", 0.5, 0.4727, 0], ["Nb", "1b", 0, 0.6172, 0.5], ["Nb", "1d", 0.5, 0.1098, 0.5], ["O", "2e", 0.2255, 0.9125, 0.3399], ["O", "2e", 0.2428, 0.6777, 0.8198], ["O", "2e", 0.2627, 0.4213, 0.3197], ["O", "2e", 0.291, 0.2021, 0.8141]], "relaxed_in": "r²SCAN", "starting_structure": "a calculated one from the Materials Project"}, "values": {"r²SCAN_gap_without_the_coupling_eV": 2.97, "r²SCAN_gap_with_the_coupling_eV": 2.96, "valence_top_at": "near k = (0.21, 0, −0.25)", "conduction_bottom_at": "near k = (0.02, 0.4, −0.06)", "valence_spin_splitting_meV": 1, "conduction_spin_splitting_meV": 9, "conduction_spin_splitting_coefficient_α_eV_Å": 0.06}, "ground_state": {"method": "r²SCAN", "program": "dft", "energy_above_hull_meV_per_atom": 23, "magnetic_order": "none"}, "notes_on_the_results": {"notes": ["Without the coupling, neither edge is a threefold level that lies clear of the other bands, so no split-off energy is given.", "Spins at the valence edge: the band's two branches lie within 1 meV of each other. The edge is a valley away from the k-points at which time reversal makes them meet, so it has no linear coefficient.", "Spins at the conduction edge: the band's two branches lie 9.0 meV apart. The edge lies 0.142 Å⁻¹ from the zone-boundary point k = (0, 0.5, 0), where time reversal makes them meet, and 2.7 meV lower than the band there. Near that point they part by 2αk, with a linear coefficient α of 0.06 eV Å roughly along [2 0 −3] and next to nothing across it. The spins keep mostly to one axis, roughly along [1 0 2]. Their component along it makes up 92% of their squared length, with each direction of k weighted by its splitting squared. Rashba's pattern makes up 20% of the spins' squared length, with the same weights."]}, "run_times": {"this_property": ["r²SCAN+SOC single point with band energies (12 atoms, 72 k-points, with a search for the band edges over many further k-points): 25 s on 16 vCPUs (AMD EPYC)."]}}